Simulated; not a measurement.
{"formula": "TaI2Cl2", "space_group": "Immm", "property": "point defect", "of": {"defect": "Br on Cl's site"}, "method": {"name": "HSE06 supercell at one k-point, with the atoms held where r²SCAN+rVV10 left them after a search in PBEsol, and corrected for its size", "program": "VASP 6.6.1, with our DFT code for the band gap and the permittivities, and pydefect 0.10.1 for the correction"}, "notes": ["Charges from +2 to −2 were calculated, in a supercell of 50 atoms whose images lie 11.1 Å apart. There, at one mean-value k-point, away from Γ, VASP relaxed 15 defect structures with PBEsol, and then, with r²SCAN+rVV10, the best at each charge that the defect held. A relaxation stops, often at its first step in the second functional, once it is predicted to gain under 4 meV more in the first or 8 meV in the second, and that gain is counted. One that runs out of steps may have up to 50 meV left. The size correction (after Kumagai and Oba) uses a static permittivity of 5.5 to 11.0 by axis.", "An electron that might trap itself beside it wasn't sought. Only the nearest neighbours are listed, so longer bonds may be left out.", "The remaining notes are on the crystal's structure and ground state.", "The gap of a halide in r²SCAN+rVV10 is typically 25 to 35% too narrow, by our tests."], "caution": "Some of these results are doubtful; see the notes after them.", "values": {"host_band_gap_eV": 2.0, "stable_charges": null, "transition_levels": [{"charges": "+2/+1", "above_valence_band_eV": null, "below_conduction_band_eV": null}, {"charges": "+1/0", "above_valence_band_eV": null, "below_conduction_band_eV": null}]}, "structure": {"cell": {"a": 7.503, "b": 8.182, "c": 9.816}, "sites": [["Ta", "4e", 0.208, 0, 0], ["I", "4i", 0, 0, 0.231], ["I", "4j", 0.5, 0, 0.1936], ["Cl", "8n", 0.23, 0.2826, 0]], "relaxed_in": "r²SCAN+rVV10", "starting_structure": "a calculated one from the Materials Project"}, "ground_state": {"method": "r²SCAN+rVV10", "program": "our DFT code", "energy_above_hull_meV_per_atom": 0, "magnetic_order": "none"}, "notes_on_the_results": {"notes": ["VASP then ran HSE06 on three of the defect's structures and on the perfect cell, with the atoms held. Those are the states that were stable in r²SCAN or might become so, and the hybrid hasn't tested any other charge. The valence-band top is the perfect cell's highest level, moved by r²SCAN's step from its k-point to the true top, and the gap of 2.0 eV is HSE06's by our DFT code. These values leave out spin–orbit coupling, which narrows the ground state's gap by 0.06 eV.", "The study in r²SCAN has these doubts. At a charge of +1, but for the move of the valence-band top to HSE06's, holes are bound hardly more deeply than in the perfect crystal, if at all, and may lie on the host. So that charge isn't counted. Whether a charge more positive than 0 is stable isn't known, since that turns on an energy that this method can't give. The hybrid ran only on its structures, so a level beside a charge of +1 isn't settled here either.", "As the Fermi level rises through the gap, the defect's charge seems to go from +2 to +1, then 0. (+2/+1) isn't settled, and came out 0.23 eV above the valence-band top and 1.77 eV below the conduction-band bottom. (+1/0) isn't settled, and came out 0.28 eV above the valence-band top and 1.72 eV below the conduction-band bottom. No negative state was found to be stable in the gap.", "Counting from the valence-band top, the study from r²SCAN+rVV10's energies, in the same gap, has (+2/+1) at 0.32 eV; (+1/0) at 0.37 eV. Not all of that study's levels are settled.", "At a charge of 0, it has 1 Ta at 2.47 Å, where Cl had 1 Ta at 2.32 Å. At a charge of +1, with one unpaired electron and 86% of the atoms' spin on two Ta, it has 1 Ta at 2.46 Å, where Cl had 1 Ta at 2.32 Å. At a charge of +2, it has 1 Ta at 2.46 Å, where Cl had 1 Ta at 2.32 Å.", "That near the valence-band top, and at so high a charge, (+2/+1) may not lie in the gap at all, given the error of the correction for the cell's size."], "on_the_method": {"known_error": "This sort of defect wasn't checked systematically, but donors' levels deeper than 0.1 eV were 0.3 eV from measured ones on average, and anion vacancies' 0.5 eV."}}, "run_times": {"this_property": ["Our DFT code, r²SCAN single point, 2 runs (10 atoms): 8 s (3×3×3 k-mesh) and 13 s (5×5×5 k-mesh) on 4 vCPUs (AMD EPYC).", "Our DFT code, r²SCAN single point with band energies, 2 runs (10 atoms, 3×3×3 k-mesh): 11 s (bands at 24 k-points) and 18 s (bands at 55 k-points) on 4 vCPUs (AMD EPYC).", "Our DFT code, HSE06 single point with band energies (10 atoms, 4×4×4 k-mesh, bands at 2 k-points): 2.2 min on 16 vCPUs (Intel Xeon).", "Our DFT code, r²SCAN single point with band energies (10 atoms, 4×4×4 k-mesh, bands at 4 k-points): 17 s on 4 vCPUs (Intel Xeon).", "Our DFT code, r²SCAN DFPT Γ-point phonons, permittivity and Born charges with their ground state (10 atoms, 96 k-points, further k-points of its own for the field's response): 70 s on 16 vCPUs (Intel Xeon).", "pydefect, finite-size charge corrections, 16 runs: 2 to 3 s each on 4 vCPUs (AMD EPYC), summing to 38 s.", "Its runs, timed or not, include those on the perfect crystal, and the semilocal search for the defect's structures."]}}